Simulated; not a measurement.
{"formula": "IrNb3Te6", "space_group": "P6_322", "property": "optical response and colour of a metal", "method": {"name": "r²SCAN", "program": "dft", "known_error": "In our tests on 21 metals, its reflectance near 633 nm missed the measured one by 4 percentage points in the median, but by 19 to 28 in copper, TiN and AuAl₂, and in an earlier test by 38 in VN."}, "notes": ["The spectrum is that of independent particles, without local fields or spin–orbit coupling. The free electrons' damping isn't calculated, but taken as 0.1 eV. The transitions between bands are smeared by 0.1 eV, and their lifetimes, which would smooth peaks and dips, are left out.", "A reflectance is a flat surface's at normal incidence, and the colour is that of its mirror reflection in daylight. They and ε are means over polarisations. The film is free-standing and has that mean ε, and the sunlight is AM1.5G. The sphere is far smaller than the wavelength, and a value for a range is a mean over photon energy. The dip is the lowest clear local minimum from 390 to 750 nm, and its place is only rough.", "The lowest plasmon is taken as the first energy at which ε₁ rises through zero with an ε₂ under 2, or under 5 if that zero is sharp. The strongest peak of energy loss can lie far higher. Over 8 eV ε₁ often grazes zero, so the plasmon can be many eV wide, and another zero could have counted. Its energy hasn't been tested against measurement."], "structure": {"cell": {"a": 6.51, "c": 13.221}, "sites": [["Ir", "2c", "1/3", "2/3", 0.25], ["Nb", "2a", 0, 0, 0], ["Nb", "4f", "1/3", "2/3", 0.0031], ["Te", "12i", 0.009, 0.3347, 0.8653]], "relaxed_in": "r²SCAN", "starting_structure": "a guess, made by putting other elements into a known structure and scaling its cell"}, "values": {"unscreened_plasma_energy_of_free_electrons_eV": 1.16, "least_unscreened_plasma_energy_over_polarisations_eV": 0.93, "polarisation_of_plasmon_and_onset": "along c", "lowest_plasmon_eV": 19.46, "interband_onset_eV": null, "reflectance_percent": {"450 nm": 46, "550 nm": 40, "633 nm": 40, "650 nm": 42}, "permittivity_at_633_nm": {"ε1": 6.5, "ε2": 11}, "dip_in_reflectance": {"wavelength_nm": 610, "reflectance_percent": 39}, "interband_ε2": {"0.5 eV": 26, "0.75 eV": 18, "1 eV": 19, "1.25 eV": 16, "1.5 eV": 20, "2 eV": 11, "3 eV": 14, "5 eV": 11}, "colour_CIELAB": {"L*": 70, "a*": 1, "b*": -5, "C*": 6}, "sunlight_absorbed_by_an_opaque_piece_percent": 55, "daylight_through_a_10_nm_film_percent": 34, "width_of_hyperbolic_range_eV": 0.0, "absorption_of_a_small_sphere_in_water_um2_per_um3": {"400 to 700 nm": 11, "700 to 1350 nm": 4.4}, "mean_interband_ε2_from_800_to_2500_nm": 19}, "ground_state": {"method": "r²SCAN", "program": "dft", "energy_above_hull_meV_per_atom": 137, "magnetic_order": "none"}, "notes_on_the_results": {"notes": ["The free electrons' plasma energy is 1.16 eV (0.9 across c and 1.5 along c). The plasmon is given for light polarised along c, where the crystal conducts best. That polarisation's ε₁ first rises through zero at 0.43 eV, but with an ε₂ of 23 that is too damped to count as a plasmon. The lowest zero that is sharp, or has little loss, is the plasmon at 19.46 eV.", "Up to 8 eV, the mean ε₂ of the transitions between bands has a local peak of 17 at 2.7 eV. For light polarised along c, the ε₂ of the transitions between bands is already over 1 at 0.3 eV, the lowest energy that is looked at, so no onset is given. A clear window, in which it stays under 1 just above the plasmon, is looked for only where the plasmon lies under 5 eV.", "At 633 nm, depending on the polarisation, it reflects 41% across c and 38% along c, a contrast of 3 points.", "The absorption of a small sphere of it in water has no strong, clear peak between 0.5 and 5 eV, but rises to 47 μm² per μm³ by 5 eV. The sphere's plasmon needs ε₁ near −3.5 and a small ε₂.", "From 7.50 eV to 7.84 eV, ε₁ is negative for one polarisation and positive for another, and that is the widest of several such stretches. But to count as hyperbolic it has to be larger in size than ε₂ in both, and no such range is 0.05 eV wide. Within that stretch it comes nearest at 7.64 eV, where ε is 0.37 + 5.4i across c and −2.8 + 5.9i along c."]}, "run_times": {"this_property": ["r²SCAN single point with independent-particle optics (20 atoms, 196 k-points, 328 bands, k·p interpolation between the k-points): 6.0 min on 16 vCPUs (Intel Xeon)."]}}